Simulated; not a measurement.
{"formula": "K2ZrGe2O7", "space_group": "C2/c", "property": "point defect", "of": {"defect": "O vacancy", "site": ["O", "4e", 0, 0.1391, 0.25]}, "method": {"name": "r²SCAN supercell at one k-point, searched from several starting structures in PBEsol, corrected for its size, and set against HSE06's band edges", "program": "VASP 6.6.1, with our DFT code for the band edges and the permittivity, and pydefect 0.10.1 for the correction", "known_error": "Seven anion vacancies' levels were 0.6 eV from measured ones on average; formation energies were 0.5 eV off for Schottky and Frenkel pairs, nearly all in halides, and a like calculation of neutral oxygen vacancies was 0.8 eV off."}, "notes": ["The remaining notes are on the crystal's structure and ground state.", "The gap in r²SCAN is typically 20 to 30% too narrow, by our tests."], "caution": "Some of these results are doubtful; see the notes after them.", "structure": {"cell": {"a": 9.992, "b": 5.56, "c": 12.964, "beta": 105.21}, "sites": [["K", "8f", 0.1502, 0.2088, 0.6795], ["Zr", "4c", 0.25, 0.25, 0], ["Ge", "8f", 0.0363, 0.2811, 0.3781], ["O", "4e", 0, 0.1391, 0.25], ["O", "8f", 0.1221, 0.4488, 0.8716], ["O", "8f", 0.1268, 0.3404, 0.1022], ["O", "8f", 0.1319, 0.0599, 0.4587]], "relaxed_in": "r²SCAN", "starting_structure": "a measured one from the Crystallography Open Database"}, "values": {"host_band_gap_eV": 5.94, "stable_charges": [2, 0], "further_charges_may_be_stable": true, "transition_levels": [{"charges": "+2/0", "above_valence_band_eV": 2.73, "below_conduction_band_eV": 3.21}], "formation_energy_with_fermi_level_at_valence_band_top_eV": {"+2": -4.93, "0": 0.52}, "formation_energy_with_fermi_level_in_mid_gap_eV": 0.52, "growth_for_these_energies": {"favours_the_defect": "most", "chemical_potentials_from_elements_at_0_K_eV": {"O": -3.13}, "in_equilibrium_with": ["elemental Ge", "solid K₂GeO₃ (structure by analogy)", "solid K₄Zr₅O₁₂ from the Materials Project"]}, "opposite_growth": {"chemical_potentials_from_elements_at_0_K_eV": {"O": -1.1}, "in_equilibrium_with": ["O₂ gas at 1000 K and 1 bar"], "adds_to_formation_energy_eV": 2.03}}, "ground_state": {"method": "r²SCAN", "program": "our DFT code", "energy_above_hull_meV_per_atom": 0, "magnetic_order": "none"}, "notes_on_the_results": {"notes": ["Charges from +2 to −2 were calculated, in a supercell of 72 atoms whose images lie 9.7 Å apart. There, at one mean-value k-point, away from Γ, VASP relaxed 15 defect structures with PBEsol, and then, with r²SCAN, the best at each charge that the defect held. A relaxation stops, often at its first step in the second functional, once it is predicted to gain under 4 meV more in the first or 8 meV in the second, and that gain is counted. One that runs out of steps may have up to 50 meV left. The size correction (after Kumagai and Oba) uses a static permittivity of 10.4 to 13.9 by axis. Of three sites it is on the one that is lowest at a charge of +2, by 0.39 and 0.98 eV in PBEsol. Its other charges were started only there, and on another site its levels may differ. Of the four sites that O has, only three were calculated.", "Aligned by the mean electrostatic potential, HSE06's valence-band top lies 0.79 eV below r²SCAN's, and its conduction-band bottom 0.32 eV above r²SCAN's, whose gap is 4.83 eV with the supercell's settings. Unless it is said below, a deep level stays put while those edges move, so its depth changes by that edge's shift.", "The level (+2/0) takes more than one electron at once (negative U), and there the charge +1 lies 1.11 eV higher.", "At a charge of +2, its 2 nearest Ge (at first 1.79 Å away) move about 0.9 Å outwards. At a charge of 0, its 2 nearest Ge (at first 1.79 Å away) move about 0.3 Å inwards. At a charge of −2, its 2 nearest Ge (at first 1.79 Å away) move about 0.2 Å inwards.", "The following capture's numbers are only for information, and aren't settled, since the energy of one of its two charges isn't. At a charge of −2 the defect can capture a hole from the valence-band top, which frees 4.76 eV. The atoms then move, by 4.6 amu^½ Å in mass-weighted distance, and give 1.18 eV to phonons, so the emission peaks at 3.58 eV. Of that relaxation, 0.35 eV is the correction for the cell's size, mostly for the ions' polarisation beyond it. The motion and its forces are only those within the cell. By the forces that set off that motion, the phonons' mean energy is 64 meV, and so the Huang–Rhys factor is 18. That makes the band 0.65 eV wide at half its height in the cold, and 0.71 eV at 300 K. The two states' parabolas cross 2.7 eV up, which is the classical barrier to capture without light. Any error in HSE06's gap passes into these energies. This capture is at the level (−1/−2), 4.76 eV above the valence-band top and 1.18 eV below the conduction-band bottom. That isn't among the levels above, since the state at a charge of −1 misses being stable by 0.21 eV where it comes nearest. In that state, with one unpaired electron and 69% of the atoms' spin on two Ge and two O, its 2 nearest Ge (at first 1.79 Å away) move about 0.25 Å inwards.", "At a charge of −2, but for the move of the conduction-band bottom to HSE06's, electrons are bound hardly more deeply than in the perfect crystal, if at all, and may lie on the host. So that charge isn't counted. Whether a charge more negative than 0 is stable isn't known, since that turns on an energy that this method can't give.", "These numbers aren't settled, and are only for information. With the Fermi level at the valence-band top, the formation energy came out at 5.71 eV at a charge of −1 and 10.48 eV at −2. Counted from the valence-band top, the runs put the level (0/−2) at 4.98 eV.", "With the Fermi level at the valence-band top, the formation energy is −1.10 eV at a charge of +1. By these runs that charge is never stable.", "O₂ is taken as no richer than at 1000 K and 1 bar, and all else is at 0 K. With the Fermi level less than 2.47 eV above the valence-band top its energy is below zero, so it would form until it had pushed the Fermi level back.", "HSE06 often makes so wide a gap too narrow, by a few tenths of an eV or, in the widest, by over 2 eV, so levels may lie further from one edge or both than is given, and one just inside the true gap may be missed. The edges' error also passes into the formation energies of charged states, and of those with a shallow or localised carrier."]}, "run_times": {"this_property": ["Our DFT code, r²SCAN single point (24 atoms, 32 k-points): 12 s on 4 vCPUs (AMD EPYC).", "Our DFT code, HSE06 single point with band energies (24 atoms, 15 k-points, bands at 2 k-points): 73 s on 16 vCPUs (Intel Xeon).", "Our DFT code, r²SCAN single point with band energies (24 atoms, 54 k-points, bands at 4 k-points): 30 s on 4 vCPUs (Intel Xeon).", "Our DFT code, r²SCAN DFPT Γ-point phonons, permittivity and Born charges with their ground state (24 atoms, 32 k-points, further k-points of its own for the field's response): 41 s on 16 vCPUs (AMD EPYC).", "pydefect, finite-size charge corrections, 18 runs: 2 to 4 s each on 4 vCPUs, summing to 45 s.", "Its runs, timed or not, include those on the perfect crystal, and any on an element, but not those behind its hull of competing phases."]}}